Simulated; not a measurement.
{"formula": "RbK3Pt2As2", "space_group": "Pm", "property": "orbital make-up of the electronic states", "method": {"name": "r²SCAN+rVV10, with Löwdin's projections of the states", "program": "our DFT code", "known_error": "In our tests on 61 crystals, our DFT code and VASP agreed within 0.05 eV on a centre and 1 point on a share nine times in ten, but another choice of orbitals often changes a share by 10 to 60% of itself, and typically moves a centre by 0.1 eV, or by 0.3 for an early metal's d and 0.7 for a metal's p."}, "notes": ["Our DFT code projects the states on free atoms' orbitals, made orthogonal by Löwdin's method, and our own script averages over energy, so counts and shares are approximate.", "A shell's centre is the mean energy of the middle 80% of its filled states, over all its element's atoms, and its marks are the means around their 10% and 90% points. Its count includes its share of the bonds, so a formally empty shell has one too.", "Energies are from the Fermi level, and states are counted down to −12 eV, or −17 for Rb 4p, K 3p, As 4s and As 4p. A shell may have gaps between its marks, so its centre is a mean and needn't be a level. Weight in a distant band can pull a mark far out, and the centre too.", "Densities of states are of both spins, and are converged to about 5%, except beside narrow peaks and in dips. Those at the Fermi level are averaged over about 0.1 eV, so beside a steep edge they take in its tail.", "The empty d shells of Rb and K aren't projected on, though those of Ca, Sr and Ba are. So the other atoms' figures take in part of that weight, and can read up to about a fifth higher than they would beside one of those three.", "The rest of the states lies in shells that aren't named, such as most elements' outer s, or in no orbital, as between the atoms. Most metals' empty p shells aren't projected on, so their neighbours' counts and shares take in part of that weight.", "These states are calculated without spin–orbit coupling, which would split Pt 5d and Rb 4p.", "The remaining notes are on the crystal's structure and ground state.", "r²SCAN+rVV10 can give a metal moments that are too large, or that the real one lacks, and can choose the wrong order."], "caution": "The crystal's structure or ground state is in some doubt; see the notes after the results.", "values": {"filled_shells": {"Rb 4p": {"electrons_per_atom": 6.0, "centre_eV": -12.16, "lower_mark_eV": -12.3, "upper_mark_eV": -11.8}, "K 3p": {"electrons_per_atom": 6.0, "centre_eV": -14.95, "lower_mark_eV": -15.1, "upper_mark_eV": -14.8}, "Pt 5d": {"electrons_per_atom": 9.1, "centre_eV": -2.52, "lower_mark_eV": -4.2, "upper_mark_eV": -1.0}, "As 4s": {"electrons_per_atom": 1.7, "centre_eV": -10.51, "lower_mark_eV": -11.5, "upper_mark_eV": -6.8}, "As 4p": {"electrons_per_atom": 4.2, "centre_eV": -2.26, "lower_mark_eV": -4.6, "upper_mark_eV": -0.4}}, "states_at_the_fermi_level_per_eV_per_atom": 0.28, "mean_states_per_eV_per_atom_in_ranges_from_the_fermi_level": {"−1.5 to 0 eV": 0.6, "−0.3 to 0 eV": 0.46, "0 to 0.3 eV": 0.34, "0 to 1.5 eV": 0.17}, "shares_at_the_fermi_level_percent": {"As 4p": 51, "Pt 5d": 35, "the rest": 14}, "states_at_the_fermi_level_per_eV_per_atom_of_its_element": {"Pt 5d": 0.39, "As 4s": 0.001, "As 4p": 0.57}}, "structure": {"cell": {"a": 6.193, "b": 5.736, "c": 6.357, "beta": 104.59}, "sites": [["Rb", "1a", 0, 0, 0], ["K", "1a", 0.3541, 0, 0.6626], ["K", "1b", 0.0581, 0.5, 0.3441], ["K", "1b", 0.71, 0.5, 0.6833], ["Pt", "2c", 0.5306, 0.2515, 0.1787], ["As", "1a", 0.7803, 0, 0.4353], ["As", "1b", 0.2855, 0.5, 0.9131]], "relaxed_in": "r²SCAN+rVV10", "starting_structure": "a calculated one from the Open Quantum Materials Database"}, "ground_state": {"method": "r²SCAN+rVV10", "program": "our DFT code", "energy_above_hull_meV_per_atom": 4, "magnetic_order": "ferromagnetic", "kind_of_order_is_decided_in_this_method": false}, "notes_on_the_results": {"notes": ["Within 1.5 eV of the Fermi level the density of states, per eV and atom and averaged over about 0.1 eV, is highest (0.82) at −1.05 eV. Within 1.5 eV of the Fermi level it is lowest (0.030) at the upper end of that range.", "The remaining notes are on the crystal's structure and ground state.", "The magnetic order is undecided, since a rougher run with opposed spins, which are slight within the atomic spheres, ended near or below parallel spins and wasn't followed up."]}, "run_times": {"this_property": ["Our DFT code, r²SCAN+rVV10 single point with density of states (8 atoms, 6×6×6 k-mesh, 1,452-point k-mesh for the density of states, spin-polarised): 3.7 min on 16 vCPUs (Intel Xeon)."]}}